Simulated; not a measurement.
{"formula": "K2AgSb3O9", "space_group": "Pn-3", "property": "point defect", "of": {"defect": "Ag vacancy"}, "method": {"name": "r²SCAN supercell at one k-point, searched from several starting structures in PBEsol, corrected for its size, and set against HSE06's band edges", "program": "VASP 6.6.1, with our DFT code for the band edges and the permittivity, and pydefect 0.10.1 for the correction", "known_error": "This sort of defect wasn't checked systematically, but donors' levels deeper than 0.1 eV were 0.4 eV from measured ones on average, and anion vacancies' 0.6 eV, and localised holes were up to 0.8 eV too deep; formation energies were 0.5 eV off for Schottky and Frenkel pairs, nearly all in halides, and a like calculation of neutral oxygen vacancies was 0.8 eV off."}, "notes": ["Charges from +1 to −1 were calculated, in a supercell of 60 atoms whose images lie 9.5 Å apart. There, at one mean-value k-point, away from Γ, VASP relaxed seven defect structures with PBEsol, and then, with r²SCAN, the best at each charge that the defect held. A relaxation stops, often at its first step in the second functional, once it is predicted to gain under 4 meV more in the first or 8 meV in the second, and that gain is counted. One that runs out of steps may have up to 50 meV left. The size correction (after Kumagai and Oba) uses a static permittivity of 9.4.", "The remaining notes are on the crystal's structure and ground state.", "r²SCAN puts Cu's and Ag's filled d levels too high, so such a compound's gap is typically 0.8 to 1.5 eV too narrow, and can close.", "With spin–orbit coupling a gap in r²SCAN is usually too narrow, so it needn't be nearer the real one than the gap without."], "caution": "Some of these results are doubtful; see the notes after them.", "structure": {"origin_choice": 2, "cell": {"a": 9.528}, "sites": [["K", "8e", 0.3976, 0.3976, 0.3976], ["Ag", "4b", 0, 0, 0], ["Sb", "12g", 0.0912, 0.75, 0.25], ["O", "12f", 0.612, 0.25, 0.25], ["O", "24h", 0.0393, 0.0897, 0.7506]], "relaxed_in": "r²SCAN", "starting_structure": "a guess, made by putting other elements into another crystal's structure, and relaxing or resizing it with learned potentials"}, "values": {"host_band_gap_eV": 2.92, "stable_charges": [0, -1], "further_charges_may_be_stable": true, "transition_levels": [{"charges": "0/-1", "above_valence_band_eV": 1.22, "below_conduction_band_eV": 1.7, "kind": "hole localised at the defect"}], "formation_energy_with_fermi_level_at_valence_band_top_eV": {"0": 0.92, "-1": 2.14}, "formation_energy_with_fermi_level_in_mid_gap_eV": 0.68, "growth_for_these_energies": {"favours_the_defect": "most", "chemical_potentials_from_elements_at_0_K_eV": {"Ag": -0.02}, "in_equilibrium_with": ["O₂ gas at 1000 K and 1 bar", "solid KSbO₃ from the Materials Project", "solid KSb₅O₁₃ from the Materials Project"]}, "opposite_growth": {"chemical_potentials_from_elements_at_0_K_eV": {"Ag": 0.0}, "in_equilibrium_with": ["elemental Ag"], "adds_to_formation_energy_eV": 0.02}, "unpaired_electrons": {"0": 1, "-1": 0}, "capture_of_a_carrier": {"charge_before": 0, "captures": "electron", "zero_phonon_line_eV": 1.7, "relaxation_energy_eV": 0.94, "mean_phonon_energy_meV": 53, "huang_rhys_factor": 17.8, "classical_barrier_to_nonradiative_capture_eV": 0.15, "emission_peak_if_radiative_eV": 0.76, "emission_width_at_300_K_eV": 0.6}}, "ground_state": {"method": "r²SCAN", "program": "our DFT code", "energy_above_hull_meV_per_atom": 0, "magnetic_order": "none"}, "notes_on_the_results": {"notes": ["Aligned by the mean electrostatic potential, HSE06's valence-band top lies 0.93 eV below r²SCAN's, and its conduction-band bottom 0.31 eV above r²SCAN's, whose gap is 1.67 eV with the supercell's settings. These values leave out spin–orbit coupling, which narrows the ground state's gap by 0.10 eV. Unless it is said below, a deep level stays put while those edges move, so its depth changes by that edge's shift.", "At the level (0/−1) the hole is localised on a single Ag (one with 6 O neighbours). Its energy is taken from the orbital that it empties, in the distorted cell with that orbital filled, since r²SCAN would spread it out, and moves with the valence-band top from r²SCAN to HSE06. It isn't known whether the defect can turn positive, since no starting structure put a second hole into the first one's distortion.", "At a charge of −1, its 6 nearest O (at first 2.55 Å away) move about 0.1 Å outwards. At a charge of 0 the defect has the localised hole. 66% of its orbital is on one Ag, with 28% in all on four O nearby. The Ag's 6 bonds to O, of 2.54 Å, change by between −0.23 and +0.11 Å.", "At a charge of 0 the defect can capture an electron from the conduction-band bottom, which frees 1.70 eV. The atoms then move, by 3.3 amu^½ Å in mass-weighted distance, and give 0.94 eV to phonons, so the emission peaks at 0.76 eV. Of that relaxation, 0.28 eV is the correction for the cell's size, mostly for the ions' polarisation beyond it. The motion and its forces are only those within the cell. By the forces that set off that motion, the phonons' mean energy is 53 meV, and so the Huang–Rhys factor is 18. That makes the band 0.53 eV wide at half its height in the cold, and 0.60 eV at 300 K. The two states' parabolas cross 0.15 eV up, which is the classical barrier to capture without light. Any error in HSE06's gap passes into these energies. Stiff modes rule the phonons' mean energy, so the Huang–Rhys factor is a lower bound. In our tests in GaN, this method's emission peaks were 0.15 to 0.9 eV too low.", "With the Fermi level at the valence-band top, K on Ag's site and a distant vacancy of K together cost 0.9 eV less, so there this vacancy may turn into such a pair. By this method a hole also traps itself in the perfect crystal, by 0.88 eV, so no more than the rest of its depth binds it to the defect.", "With the Fermi level at the valence-band top, the formation energy is 3.22 eV at a charge of +1. By these runs that charge is never stable, and in a larger cell the defect may not keep it.", "O₂ is taken as no richer than at 1000 K and 1 bar, and all else is at 0 K. With the Fermi level less than 0.78 eV below the conduction-band bottom its energy is below zero, so it would form until it had pushed the Fermi level back.", "HSE06 often makes so wide a gap too narrow, by a few tenths of an eV or, in the widest, by over 2 eV, so levels may lie further from one edge or both than is given, and one just inside the true gap may be missed. The edges' error also passes into the formation energies of charged states, and of those with a shallow or localised carrier.", "The remaining notes are on the crystal's structure and ground state.", "The ground state's band edges weren't searched for again with spin–orbit coupling, so its gap with that may be too wide."]}, "run_times": {"this_property": ["Our DFT code, r²SCAN single point (60 atoms, 3×3×3 k-mesh): 11 s on 16 vCPUs (Intel Xeon).", "Our DFT code, HSE06 single point (60 atoms, 2×2×2 k-mesh): 3.0 min on 32 vCPUs (Intel Xeon).", "Our DFT code, r²SCAN single point with band energies (60 atoms, 3×3×3 k-mesh, bands at 4 k-points): 13 s on 16 vCPUs (Intel Xeon).", "Our DFT code, r²SCAN DFPT Γ-point phonons, permittivity and Born charges with their ground state (60 atoms, 3×3×3 k-mesh, further k-points of its own for the field's response): 6.6 min on 16 vCPUs (Intel Xeon).", "pydefect, finite-size charge corrections, 10 runs: 2 to 3 s each on 4 vCPUs (Intel Xeon), summing to 21 s.", "Its runs, timed or not, include those on the perfect crystal, and any on an element, but not those behind its hull of competing phases."]}}